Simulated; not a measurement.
{"step": "Ti(HF)(NH)F* → Ti(NH)F* + HF*", "face": "TiN(100)", "about": "Part of a network of reactions for the thermal atomic layer deposition of TiN on itself. The slab was cut from the crystal at rev-vdW-DF2's lattice (a = 4.230 Å), and is 6.4 Å thick, with its lowest 50% of atoms held and N and Ti outermost. In rev-vdW-DF2 it had the lowest surface energy of 6 endings with the film's own formula, of 6 low-index faces that aren't polar, each in its smallest cell. In rev-vdW-DF2's tests of this slab with Cl, CO and an adatom, a finer k-mesh than the energies' moved an energy of adsorption by up to 0.03 eV (1.4%), a wider cell (where the site was the same) by 0.010 eV (0.5%), and more held layers by 0.12 eV (6.2%), where the percentages are of those energies' mean size. Its low work function can bring the program's warning of density in the vacuum, but 7.5 Å more vacuum moved the energies of NH₃, NH₂ and Br by under 0.001 eV (0.1% of their binding). Vibrations are taken on a rigid slab, so by the reduced mass the stretch of a bond to one of its N, other than H's, can be a quarter or more too low.", "method": "Plane-wave PAW DFT in our DFT code. rev-vdW-DF2 made the structures and vibrations, from starts that learned potentials proposed, and r²SCAN+rVV10, optB88-vdW and RPBE are single points on those structures. optB88-vdW is close kin to rev-vdW-DF2, so their agreement shows little, and RPBE has no dispersion, so it binds large fragments too weakly. A star marks what is adsorbed. Each fragment is alone in its cell on a clean face, where a film that grows is crowded and rough. Energies are electronic, with no zero-point energy unless they say so. The slab is Ti48N48, with its lowest 48 atoms held, in a cell of 1.07 nm² by 25 Å, with a dipole correction. Its k-mesh is 2×2 shifted for structures and 3×3 for energies, which are extrapolated from a Gaussian smearing of 0.2 eV. Each energy had a search for lower electronic states. rev-vdW-DF2's also tested for a magnet, and the other methods have spin only where it found one. Wavenumbers are with the slab held still, so by the reduced mass the stretch of a bond to one of its atoms is too low, by up to about half where that atom is much the lighter. Reactants and products are each at their lowest found, and apart, from runs that aren't among those timed here. Atoms count as bonded within 1.22 times the sum of their covalent radii plus 0.1 Å, and hollows of different stacking aren't told apart.", "search": "The learned potential PET-MAD began 36 scans and 80 guesses with the bonds half made, and refined the lowest, which it also tried at 24 other places. Another learned potential climbed from 32 copies of the lowest tops. DFT tried 3 of the lowest paths, and a lower one may exist. Moves between sites and conformers are taken to be faster than the step. One calculator jumped between all these structures, which is the likely cause of any warning on its trajectory's energy.", "known_errors": ["Against 15 barriers of small molecules on Ru, Rh, Ir and NiAl, derived from measurements (three are those of functionals that match molecular beams, one of them RPBE), the mean absolute error was 0.41 eV (46% of the mean size) in rev-vdW-DF2, 0.50 (55%) in r²SCAN+rVV10, 0.35 (39%) in optB88-vdW and 0.16 (18%) in RPBE. On average rev-vdW-DF2 put the 7 from the gas 0.56 eV (77%) too low, the 5 splittings on the surface 0.29 eV (31%) too low and the 3 recombinations 0.28 eV (22%) too high. In rev-vdW-DF2, 29 differences between them of over 0.2 eV (0.87 on average) were 58% off, and 86% had the right sign. So rev-vdW-DF2 missed our pass mark (0.2 eV and 25%, with differences under 50% off and 85% right in sign). RPBE met it. Trends between faces are barely tested. No measured case had a halogen, a precursor or a large ligand, or was on Mo or a silicide.", "In all 26 whole reactions that were checked against tabulated enthalpies (of metal halides, carbonyls and RuO₄), all four methods put the way from the gaseous precursor to the film too far uphill, by a mean 1.6 to 1.9 eV a molecule (47% to 57% of the mean size). Their spread doesn't show this error, and how it's shared among the steps is unknown.", "A random 162 steps were searched again on PET-MAD alone, about three times as hard and from another seed. In rev-vdW-DF2 its top was over 0.1 eV lower (about 14% of a typical barrier) in 24, and that much higher in 11. Only 10 of the lower ones were converged saddles that lead to the products, and those were at most 0.5 eV lower.", "As a test of the program alone, VASP made r²SCAN+rVV10 single points on the same structures for 1099 steps of smaller fragments without spin. Its barriers differed from our DFT code's by a mean 0.004 eV (0.6% of their mean size), and by at most 0.03."], "outcome": "The top is a saddle that was converged on DFT's forces, with a negative curvature along its mode. DFT relaxations from its two sides gave the structures before and after it. Those could stop at 0.05 eV/Å, so either may be a shelf and no true minimum.", "top_above_the_reactants_eV": {"rev-vdW-DF2": 0.2, "r²SCAN+rVV10": 0.25, "optB88-vdW": 0.19, "RPBE": 0.09, "range": "0.16 eV, 88% of their mean size (0.06 eV without RPBE)"}, "rates": {"about": "By transition-state theory, at kT/h over the highest in free energy of the top and the two sides, with no tunnelling, diffusion or count of equivalent paths. Where two fragments meet, a constant is per site, and is to be multiplied by both coverages. The adsorbate's atoms vibrate harmonically on a rigid slab, with imaginary modes and those under 50 cm⁻¹ raised to that, which understates the entropy of what is loosely bound.", "°C": [200, 300, 400], "forward": {"rev-vdW-DF2_zero_point_change_to_the_top_eV": -0.01, "rev-vdW-DF2_prefactor_over_the_top_at_300_°C_per_s": "6.3e+12", "log10_rate_constant_per_s": {"rev-vdW-DF2": [10.7, 11.1, 11.4], "r²SCAN+rVV10": [10.1, 10.6, 11.0], "optB88-vdW": [10.8, 11.2, 11.4], "RPBE": [11.8, 12.0, 12.2], "range": [1.7, 1.4, 1.2], "range_without_RPBE": [0.7, 0.6, 0.4]}}}, "in_rev-vdW-DF2": {"apart": {"Ti(HF)(NH)F*": "Ti to 1 N and 4 Ti; F to 1 Ti; N to 1 Ti", "Ti(NH)F*": "Ti to 1 N and 4 Ti; F to 1 Ti; N to 1 Ti"}, "along_the_path": {"before": {"eV_against_the_top_on_the_structures_mesh": -0.19, "parting_Ti1–F2_Å": 2.24, "bonded": "Ti to 1 N and 4 Ti; F to 1 Ti; N to 1 Ti"}, "top": {"eV_against_the_top_on_the_structures_mesh": 0.0, "parting_Ti1–F2_Å": 3.12, "bonded": "Ti to 1 N and 4 Ti; F to 1 Ti; N to 1 Ti"}, "after": {"eV_against_the_top_on_the_structures_mesh": -0.41, "parting_Ti1–F2_Å": 4.29, "bonded": "Ti to 1 N and 4 Ti; F to 1 Ti (×2); N to 1 Ti"}}, "at_the_top": {"bonds_to_the_slab_Å": {"Ti1–N(s)": [1.88], "Ti1–Ti(s)": [2.83, 2.94, 2.95, 3.0], "F4–Ti(s)": [2.23], "N5–Ti(s)": [2.06]}, "own_bonds_Å": {"F2–H3": 0.96, "Ti1–F4": 2.0, "Ti1–N5": 1.84, "N5–H6": 1.02}, "bader_charge_e": -0.4, "bader_charges_e": {"Ti1": 1.43, "F2": -0.76, "H3": 0.71, "F4": -0.79, "N5": -1.35, "H6": 0.35}, "work_function_eV": {"clean": 3.17, "with_it": 3.94}, "d_band_centre_of_the_bonded_atoms_when_clean_eV": 0.79, "largest_move_of_a_slab_atom_Å": 0.25, "wavenumbers_cm-1": "63i 28 79 90 149 153 183 283 311 377 459 466 582 628 718 774 3438 3440", "structure_Å": "Ti1 0.00 0.00 1.87; F2 2.28 -1.20 3.61; H3 1.68 -1.72 3.08; F4 0.36 -1.95 2.15; N5 -0.39 1.78 2.11; H6 -0.57 2.56 2.75; Ti(s) -0.47 2.14 0.08; Ti(s) 2.13 0.43 -0.10; Ti(s) -2.21 -0.45 -0.10; Ti(s) 0.40 -2.19 -0.07; N(s) -0.04 -0.01 -0.01"}}, "notes": ["HF* has no energy, as it relaxed to F* + H*."], "doubts": ["Some of these results are doubtful; see the notes after them."], "notes_on_the_results": {"doubts": ["No minimum was found for HF on this face, so the barrier leaves out the products. With HF as a gas they lie 0.56 eV above the reactants in rev-vdW-DF2, and 0.36 eV above this top, so freeing it takes at least that much more."]}, "run_times": ["a search for a fragment's poses with the learned potential PET-MAD (102 atoms): 475 s on 16 vCPUs (AMD EPYC).", "a search for a step's saddles with the learned potential PET-MAD (102 atoms): 2,589 s on 16 vCPUs (Intel Xeon).", "rev-vdW-DF2 search for a saddle and its ends in our DFT code, with the learned potential PET-MAD choosing the steps, 2 runs (102 atoms): 753 to 1,903 s each on 16 vCPUs (AMD EPYC, Intel Xeon).", "rev-vdW-DF2 relaxation of a slab in our DFT code (96 atoms): 72 s on 16 vCPUs (Intel Xeon).", "rev-vdW-DF2 single point on a slab in our DFT code, with a search for lower electronic states, 2 runs (96 atoms): 53 to 339 s each on 16 vCPUs (AMD EPYC, Intel Xeon).", "r²SCAN+rVV10 single point on a slab in our DFT code, with a search for lower electronic states, 2 runs (96 to 102 atoms): 141 to 336 s each on 16 vCPUs (AMD EPYC, Intel Xeon).", "optB88-vdW single point on a slab in our DFT code, with a search for lower electronic states, 2 runs (96 to 102 atoms): 53 to 61 s each on 16 vCPUs (AMD EPYC).", "RPBE single point on a slab in our DFT code, with a search for lower electronic states, 2 runs (96 to 102 atoms): 119 to 125 s each on 16 vCPUs (Intel Xeon).", "searches for saddles and their ends with a learned potential, and not DFT (102 atoms): 24 s on one shared H100.", "rev-vdW-DF2 single point on a slab in our DFT code, with a search for lower electronic states (102 atoms): 243 s on 32 vCPUs (AMD EPYC).", "rev-vdW-DF2 force constants of an adsorbate by finite differences in our DFT code (102 atoms): 1,710 s on 16 vCPUs (Intel Xeon)."]}